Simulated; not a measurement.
{"formula": "CrAu5", "space_group": "Cm", "property": "magnetic ground state among collinear orders", "method": {"name": "r²SCAN", "program": "dft", "known_error": "On metals of V to Ni other than oxides and halides in our tests, it told rightly whether a magnet has a net moment or is an antiferromagnet in 82 of 96, made strong magnets' net moments 14% too large on average, and gave moments to 13 of 22 that have no magnetic order. Its competing phases and elements may have used any of our builds. Put on one zero, their energies agreed within 0.13 meV per atom in nine of ten, but about one magnetic run in fifty ended in another state."}, "notes": ["The moments are spins alone, and a site's is that within a sphere whose radius is about 0.4 of its atom's shortest bond.", "The values with spin–orbit coupling rest on a further run, with no atom moved and the spins started along c. All the others leave it out.", "r²SCAN puts the magnetic metals Cr, Fe and Co too low in energy beside many of their compounds, so one that has been made can seem unstable, most of all where that element is among its competing phases.", "Plain r²SCAN's moments in the antiferromagnetic metals that we tested were about right where the measured ones are large, but 1 to 2 μB too high where those are about 2 μB or less. Plain r²SCAN also gives moments, small or large, to many metals that have no magnetic order."], "caution": "Some of these results are doubtful; see the notes after them.", "values": {"magnetic_order": "antiferromagnetic", "kind_of_order_is_decided_in_this_method": true, "net_moment_μB_per_formula_unit": 0.0, "site_moments_μB": {"Cr": [3.76, -3.76]}, "with_spin_orbit": {"sizes_of_spin_moments_μB": {"Cr": 3.74}}, "without_it_on_the_same_k_points": {"sizes_of_spin_moments_μB": {"Cr": 3.76}}, "list_of_orders": [{"order": "the ground state's order (spins opposed in all of the Cr–Cr pairs at 2.91 Å, half at 5.60 Å and all at 6.87 Å)", "energy_meV_per_magnetic_atom": -189}, {"order": "spins opposed in all of the Cr–Cr pairs at 2.91 Å, half at 5.60 Å and none at 6.87 Å", "energy_meV_per_magnetic_atom": -188}, {"order": "spins opposed in half of the Cr–Cr pairs at 2.91 Å, 1/4 at 5.60 Å and none at 6.87 Å", "energy_meV_per_magnetic_atom": -81}, {"order": "parallel spins", "energy_meV_per_magnetic_atom": 0}]}, "structure": {"cell": {"a": 10.825, "b": 2.909, "c": 6.874, "beta": 106.95}, "sites": [["Cr", "2a", 0, 0, 0], ["Au", "2a", 0.049, 0, 0.605], ["Au", "2a", 0.3361, 0, 0.6766], ["Au", "2a", 0.3867, 0, 0.2612], ["Au", "2a", 0.6634, 0, 0.3279], ["Au", "2a", 0.7133, 0, 0.9374]], "relaxed_in": "r²SCAN", "starting_structure": "a calculated one from the Alexandria database"}, "ground_state": {"method": "r²SCAN", "program": "dft", "energy_above_hull_meV_per_atom": 42}, "notes_on_the_results": {"notes": ["By their coarse meshes of k-points, the list's energies can be several meV off.", "Started from a learned potential's guess instead, DFT relaxes the crystal into another form, with space group C2/m and 17.19 Å³ per atom, which is 32 meV per atom lower, and which the energy above the hull doesn't count. That form is antiferromagnetic, with moments of up to 3.81 μB within atomic spheres.", "Another structure of this formula, one from Alexandria in space group Cmmm, lies 26 meV per atom below the crystal.", "Spins are opposed in all of the Cr–Cr pairs at 2.91 Å. The spins form alternating (1 1 −1) layers, 2.7 Å apart.", "This is the lowest state found from 13 collinear starts. The list's distances and energies, per Cr, are from rougher runs with fewer k-points, on one structure close to the final one. With the two compared states relaxed and with the full k-points, this state lies 141 meV per Cr below parallel spins. The list leaves out further states, from +7.3 up.", "In its magnetic order, a distortion strains the crystal by up to 0.2% and shifts atoms by up to 0.01 Å, which is averaged out in the structure that is given."]}}